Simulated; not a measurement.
{"formula": "NaTl2YF6", "space_group": "C2/m", "property": "refractive index and optical absorption", "method": {"name": "r²SCAN by independent particles, moved to HSE06's gap, without excitons, local fields, phonons or spin–orbit coupling", "program": "dft", "known_error": "In our tests on 54 crystals with direct gaps over 1.2 eV, it missed the refractive index measured below the gap by 3% on average, while Abbe numbers were about a quarter too high, and absorption near the edge was often only half the measured."}, "notes": ["If p, d or f levels of Tl form a band edge, spin–orbit coupling mixes them, which can shrink the spread between polarisations.", "The onsets share the error of HSE06's gap. In our tests on ten halides of Tl or Pb, HSE06 without spin–orbit coupling missed the measured gap by 0.3 eV on average, either way.", "In our tests on five halides of Tl or Pb, HSE06's gap with the coupling was 0.4 to 1.0 eV narrower than the measured one.", "Coordinates of k are in the reciprocal axes of the conventional cell.", "The remaining notes are on the crystal's structure and ground state.", "The gap of a halide in r²SCAN is typically 25 to 35% too narrow, by our tests.", "With spin–orbit coupling a gap in r²SCAN is usually too narrow, so it needn't be nearer the real one than the gap without."], "caution": "Some of these results are doubtful; see the notes after them.", "structure": {"cell": {"a": 10.776, "b": 6.21, "c": 6.275, "beta": 125.51}, "sites": [["Na", "2a", 0, 0, 0], ["Tl", "4i", 0.2504, 0, 0.7584], ["Y", "2d", 0, 0.5, 0.5], ["F", "4i", 0.2563, 0, 0.315], ["F", "8j", 0.034, 0.2548, 0.7762]], "relaxed_in": "r²SCAN", "starting_structure": "a calculated one from the Alexandria database"}, "values": {"refractive_index_at_long_wavelengths": 1.7, "electronic_permittivity": 2.89, "refractive_index_at_589_nm": 1.73, "birefringence_at_long_wavelengths": 0.004, "birefringence_at_589_nm": 0.005, "abbe_number": 35, "onset_of_direct_absorption_at_1_per_μm_eV": 5.5, "onset_above_band_gap_eV": 0.03, "onset_of_direct_absorption_at_10_per_μm_eV": 5.79, "direct_absorption_at_589_nm_per_μm": 0, "efficiency_of_an_ideal_solar_cell_0.5_μm_thick_by_direct_absorption_percent": 0.0}, "ground_state": {"method": "r²SCAN", "program": "dft", "energy_above_hull_meV_per_atom": 37, "magnetic_order": "none"}, "notes_on_the_results": {"notes": ["Every transition is moved up by 0.68 eV, which makes the least direct gap 5.46 eV, as in HSE06. That is also its band gap.", "The transition across r²SCAN's least direct gap, at the zone-boundary point k = (1, 0, 0), is allowed: its Kane energy 2|p|²/m is 3.79 eV, as a mean over polarisations. That is summed over the 2 transitions within about 0.03 eV of the lowest.", "Some polarisation reaches 1 per μm at 5.47 eV, and at 5.71 eV all of them do, a spread of 0.24 eV. The first polarisation lies perpendicular to the bc plane and the last along b, 90° apart.", "Up to 12 eV, the mean ε₂, smoothed by 0.1 eV, has peaks of 3.5 at 6.9 eV, 3.9 at 8.2 eV and 3.7 at 9.9 eV.", "Spin–orbit coupling, which is left out, narrows the least direct gap by 0.21 eV, and may move the onsets by as much.", "The remaining notes are on the crystal's structure and ground state.", "The crystal's relaxation began in space group P2_1/c with 20 atoms in the primitive cell, and ended within 0.03 Å of the higher symmetry of space group C2/m."]}, "run_times": {"this_property": ["HSE06 single point with band energies (10 atoms, 3×3×3 k-mesh, bands at 6 k-points): 9 s on 16 vCPUs (AMD EPYC).", "r²SCAN single point with independent-particle optics (10 atoms, 5×5×5 k-mesh, 84 bands, k·p interpolation between the k-points): 19 s on 4 vCPUs (AMD EPYC).", "r²SCAN single point with independent-particle optics (10 atoms, 5×5×5 k-mesh, 1 k-point for the optics, 27 empty bands): 7 s on 4 vCPUs (AMD EPYC).", "Together these used 4.1 vCPU-minutes."]}}